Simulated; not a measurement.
{"formula": "YSc2Sn", "space_group": "Cmcm", "property": "magnetic moments under pressure", "method": {"name": "r²SCAN, from cells of slightly less and more volume with the shape and atoms relaxed, at 0 K", "program": "dft", "known_error": "In our tests of r²SCAN on three strongly magnetic metals, the net moment's fall with pressure was within 12% of the measured one in two of them, but three times too small in YFe₂, and in 29 crystals whose d ln m/d ln V was 1 or more, another meta-GGA found no magnetic order in half, and typically differed by a factor of two in the rest."}, "notes": ["The values leave out spin–orbit coupling.", "The remaining notes are on the crystal's structure and ground state.", "r²SCAN can give a metal moments that are too large, or that the real one lacks, and can choose the wrong order."], "values": {"log_moment_slope_with_log_volume": 0.66, "hydrostatic_bulk_modulus_GPa": 64.9}, "structure": {"cell": {"a": 4.401, "b": 21.272, "c": 4.495}, "sites": [["Y", "4c", 0, 0.1898, 0.25], ["Sc", "4c", 0, 0.56, 0.25], ["Sc", "4c", 0, 0.945, 0.25], ["Sn", "4c", 0, 0.3401, 0.25]], "relaxed_in": "r²SCAN", "starting_structure": "a calculated one from the Alexandria database"}, "ground_state": {"method": "r²SCAN", "program": "dft", "energy_above_hull_meV_per_atom": 23, "magnetic_order": "antiferromagnetic"}, "notes_on_the_results": {"notes": ["With 2% less and more volume (steps of 0.02 in ln V), and the shape and atoms relaxed, in the same magnetic order, the pressure changes by +1.35 and −1.25 GPa, which is a bulk modulus of 64.9 GPa. Each 1% of volume changes a by 0.37%, b by 0.26% and c by 0.37%.", "The integral of the spin density's size, which is 0.23 μB per atom, changes by −1.34% when squeezed and by +1.32% when stretched, so d ln m/d ln V is 0.66."]}, "run_times": {"this_property": ["r²SCAN relaxation in a fixed cell, 7 runs (16 atoms, 210 k-points, spin-polarised): from 51 s (1 step) to 2.2 min (4 steps) on 16 vCPUs (AMD EPYC), summing to 11 min."]}}